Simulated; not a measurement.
{"formula": "C10H9Cl2N3O5", "space_group": "P-1", "property": "relaxed structure and formation energy", "method": {"name": "r²SCAN+rVV10", "program": "dft", "known_error": "On molecular and organic crystals with hydrogen in our tests, none with a Hubbard U, it put 14 formation energies 0.1 eV per atom below their measured enthalpies, and made volumes 5% too small, on average. Its competing phases and elements may have used any of our builds. Put on one zero, their energies agreed within 0.13 meV per atom in nine of ten, but about one magnetic run in fifty ended in another state."}, "notes": ["The hull is built from a list of measured and predicted phases of these elements, in the same method. Most of those were relaxed by a learned potential and then loosely by DFT, which in a few left the potential's cell as it was.", "The formation energy leaves out zero-point energy, which matters with so much hydrogen, and in our tests those of compounds rich in N–H bonds lay 0.06 to 0.19 eV per atom below their measured enthalpies.", "The cohesive energy is relative to free atoms, and not to free molecules.", "An organic compound can lie far above the hull and still keep, since its bonds change only over high barriers.", "The groups are judged by their atoms' distances, and leave out bonds to metals.", "A label such as C1 counts that element's sites, in the structure's order.", "The formation energy is relative to graphite, H₂ molecules, O₂ molecules, N₂ molecules and Cl₂ molecules.", "Our list of phases has no other structure of this formula, so none was compared."], "caution": "Some of these results are doubtful; see the notes after them.", "values": {"formation_energy_eV_per_atom": -0.407, "energy_above_hull_meV_per_atom": 270, "cohesive_energy_eV_per_atom": 4.87, "band_gap_eV": 1.27, "gap_is_direct": true, "least_direct_gap_eV": 1.27, "density_g_per_cm3": 1.85, "volume_Å3_per_atom": 9.97, "magnetic_order": "none", "covalent_groups_of_non_metals_per_formula_unit": {"C4H6N3": 1, "C6HCl2O4": 1, "H2O": 1}, "dimensions_of_bonding": 0, "is_polar": false, "nearest_neighbours_Å": {"H–O": 0.98, "H–N": 1.02, "C–H": 1.08, "C–O": 1.23, "C–N": 1.32, "C–C": 1.37, "C–Cl": 1.72}, "neighbours": {"C1 and C5": "1 H at 1.08 to 1.09 Å, 1 N at 1.32 to 1.34 Å and 1 C at 1.37 to 1.40 Å (N–C–C 120 to 124°)", "C2": "1 H at 1.08 Å and 2 C at 1.37 and 1.40 Å (C–C–C 116°)", "C3": "3 N (1 at 1.32, 1 at 1.35 and 1 at 1.36 Å)", "C4, C6, C9 and C10": "1 O at 1.23 to 1.30 Å and 2 C at 1.37 to 1.54 Å", "C7 and C8": "2 C at 1.37 to 1.43 Å (120 to 123° apart) and 1 Cl at 1.72 Å", "H1, H3 and H5": "1 C at 1.08 to 1.09 Å", "H2": "1 O at 1.02 Å, facing 1 N at 1.70 Å (O–H···N 149°)", "H4": "1 N at 1.02 Å, facing 1 O at 1.90 Å (N–H···O 156°)", "H6 and H7": "1 N at 1.04 Å, facing 1 O at 1.70 to 1.73 Å (N–H···O 164 to 170°)", "H8 and H9": "1 O at 0.98 Å, facing 1 O at 1.82 Å (O–H···O 159 to 162°)", "O1, O3 and O4": "1 C at 1.23 to 1.25 Å", "O2": "1 H at 1.02 Å and 1 C at 1.30 Å", "O5": "2 H at 0.98 Å (104° apart)", "N1": "2 C at 1.32 and 1.35 Å (118° apart)", "N2": "2 H at 1.02 and 1.04 Å (118° apart) and 1 C at 1.32 Å", "N3": "1 H at 1.04 Å and 2 C at 1.34 and 1.36 Å (C–N–C 121°)", "Cl1 and Cl2": "1 C at 1.72 Å"}, "lowest_mixture_of_other_formulas": [{"formula": "NH4Cl", "space_group": "P-43m", "share_of_atoms": 0.414, "formation_energy_eV_per_atom": -0.706, "structure_is_from": "the Materials Project"}, {"formula": "C", "share_of_atoms": 0.241}, {"formula": "CO2", "space_group": "Pa-3", "share_of_atoms": 0.207, "formation_energy_eV_per_atom": -1.384, "structure_is_from": "the Materials Project"}, {"formula": "C3H3O3N3", "space_group": "C2/c", "share_of_atoms": 0.138, "formation_energy_eV_per_atom": -0.711, "structure_is_from": "the Materials Project"}], "energy_above_that_mixture_meV_per_atom": 270}, "structure": {"cell": {"a": 6.464, "b": 9.3, "c": 10.912, "alpha": 106.63, "beta": 105.81, "gamma": 101.07}, "sites": [["C", "2i", 0.0379, 0.3165, 0.4865], ["C", "2i", 0.0581, 0.746, 0.6555], ["C", "2i", 0.1699, 0.8981, 0.4913], ["C", "2i", 0.1968, 0.3183, 0.953], ["C", "2i", 0.2099, 0.8923, 0.7112], ["C", "2i", 0.2117, 0.4747, 0.9337], ["C", "2i", 0.2689, 0.3202, 0.0873], ["C", "2i", 0.295, 0.6138, 0.042], ["C", "2i", 0.3519, 0.4584, 0.2016], ["C", "2i", 0.3729, 0.6153, 0.1783], ["H", "2i", 0.0121, 0.6844, 0.7186], ["H", "2i", 0.0877, 0.3609, 0.7352], ["H", "2i", 0.1658, 0.4298, 0.5382], ["H", "2i", 0.1381, 0.9173, 0.3116], ["H", "2i", 0.2909, 0.9572, 0.8195], ["H", "2i", 0.3312, 0.0853, 0.4466], ["H", "2i", 0.3759, 0.0776, 0.6733], ["H", "2i", 0.4724, 0.6568, 0.4559], ["H", "2i", 0.4494, 0.3118, 0.3895], ["O", "2i", 0.1207, 0.2002, 0.847], ["O", "2i", 0.1431, 0.4707, 0.8086], ["O", "2i", 0.4127, 0.4673, 0.323], ["O", "2i", 0.4576, 0.7359, 0.2802], ["O", "2i", 0.4937, 0.2617, 0.4557], ["N", "2i", 0.0157, 0.7555, 0.4331], ["N", "2i", 0.2259, 0.9721, 0.4132], ["N", "2i", 0.2618, 0.9665, 0.6297], ["Cl", "2i", 0.2471, 0.1435, 0.1119], ["Cl", "2i", 0.311, 0.7909, 0.0193]], "relaxed_in": "r²SCAN+rVV10", "before_relaxation": {"source": "a measured one from the Crystallography Open Database", "space_group": "P-1", "cell": {"a": 6.797, "b": 9.463, "c": 11.06, "alpha": 106.07, "beta": 105.89, "gamma": 101.92}, "sites": [["C", "2i", 0.0278, 0.3089, 0.4821], ["C", "2i", 0.0597, 0.7515, 0.6539], ["C", "2i", 0.1714, 0.8991, 0.4935], ["C", "2i", 0.1986, 0.3262, 0.9551], ["C", "2i", 0.21, 0.8956, 0.7105], ["C", "2i", 0.2133, 0.4829, 0.9377], ["C", "2i", 0.2665, 0.3245, 0.0838], ["C", "2i", 0.2971, 0.6163, 0.0438], ["C", "2i", 0.3527, 0.4592, 0.2001], ["C", "2i", 0.3753, 0.6172, 0.1769], ["H", "2i", 0.0199, 0.698, 0.7067], ["H", "2i", 0.101, 0.39, 0.762], ["H", "2i", 0.1301, 0.4059, 0.5206], ["H", "2i", 0.163, 0.921, 0.329], ["H", "2i", 0.2756, 0.9427, 0.8033], ["H", "2i", 0.3, 0.066, 0.452], ["H", "2i", 0.338, 0.058, 0.671], ["H", "2i", 0.45, 0.671, 0.468], ["H", "2i", 0.479, 0.295, 0.394], ["O", "2i", 0.122, 0.2116, 0.848], ["O", "2i", 0.1439, 0.4804, 0.8143], ["O", "2i", 0.4129, 0.4664, 0.3183], ["O", "2i", 0.4615, 0.7339, 0.2793], ["O", "2i", 0.4957, 0.2607, 0.4549], ["N", "2i", 0.0204, 0.7587, 0.4356], ["N", "2i", 0.2232, 0.9706, 0.4142], ["N", "2i", 0.2593, 0.9662, 0.6283], ["Cl", "2i", 0.2442, 0.148, 0.1063], ["Cl", "2i", 0.313, 0.793, 0.0239]]}}, "measured": ["Measured at 292 K: a = 6.797 Å, b = 9.463 Å, c = 11.060 Å, α = 106.07°, β = 105.89° and γ = 101.92° (Su et al., Acta Crystallographica E, 2008; COD 2219936). The relaxed volume is 7.6% smaller. In the measured cell, the relaxed fractional coordinates put every atom but H within 0.11 Å of its measured place, and every H within 0.32 Å. A measured place of H is often rough, above all where it was found with X-rays, which hardly see H and put it too near the atom that it is bonded to."], "notes_on_the_results": {"notes": ["DFT reaches this structure both by itself and after a learned potential has taken the relaxation's first steps. No distortion of lower symmetry was looked for, except any that an order of spins or orbitals brings, so the crystal may be unstable against one.", "Its volume ends 8% smaller than in the measured structure from which it began. The calculation leaves out thermal and zero-point expansion.", "The strongest bonds, judged by their lengths, form separate C₄H₆N₃, C₆HO₄Cl₂ and H₂O groups, and the shortest contact between those is H–O at 1.70 Å. Between atoms other than H it is O–N at 2.64 Å.", "No moments survive from a start with parallel spins.", "The band gap is direct, at the zone-boundary point k = (0.5, 0, 0). The conduction bands are as low at a point near k = (−0.31, 0.56, 0.17), to within 0.01 eV. Here k is in the reciprocal axes of the conventional cell.", "In our tests on crystals of molecules, so narrow a gap in r²SCAN+rVV10 was typically 25 to 40% narrower than HSE06's, which may itself be too narrow."]}, "run_times": {"relaxation_and_ground_state": ["The learned potential PET-MAD, first guess at the structure, which DFT may not use (58 atoms): 34 s on 4 vCPUs (Intel Xeon).", "r²SCAN+rVV10 single point, 2 runs (58 atoms, 16 k-points, spin-polarised): 25 to 26 s each on 16 vCPUs (Intel Xeon).", "r²SCAN+rVV10 relaxation, 4 runs (58 atoms): from 26 s (12 k-points, 4 steps) to 68 s (16 k-points, 14 steps) on 16 vCPUs (Intel Xeon), summing to 2.6 min.", "r²SCAN+rVV10 single point with band energies, 2 runs (58 atoms, 24 k-points): 22 s (bands at 54 k-points) and 33 s (bands at 60 k-points) on 16 vCPUs (Intel Xeon).", "Together these used 72 vCPU-minutes."]}}